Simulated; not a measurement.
{"formula": "Mg5ZrPd6", "space_group": "Immm", "property": "optical response and colour of a metal", "method": {"name": "r²SCAN", "program": "dft", "known_error": "In our tests on 21 metals, its reflectance near 633 nm missed the measured one by 4 percentage points in the median, but by 19 to 28 in copper, TiN and AuAl₂, and in an earlier test by 38 in VN."}, "notes": ["The spectrum is that of independent particles, without local fields or spin–orbit coupling. The free electrons' damping isn't calculated, but taken as 0.1 eV. The transitions between bands are smeared by 0.1 eV, and their lifetimes, which would smooth peaks and dips, are left out.", "A reflectance is a flat surface's at normal incidence, and the colour is that of its mirror reflection in daylight. They and ε are means over polarisations. The film is free-standing and has that mean ε, and the sunlight is AM1.5G. The sphere is far smaller than the wavelength, and a value for a range is a mean over photon energy.", "The lowest plasmon is taken as the first energy at which ε₁ rises through zero with an ε₂ under 2, or under 5 if that zero is sharp. The strongest peak of energy loss can lie far higher. Over 8 eV ε₁ often grazes zero, so the plasmon can be many eV wide, and another zero could have counted. Its energy hasn't been tested against measurement."], "values": {"unscreened_plasma_energy_of_free_electrons_eV": 4.77, "least_unscreened_plasma_energy_over_polarisations_eV": 4.35, "polarisation_of_plasmon_and_onset": "along a", "lowest_plasmon_eV": 12.27, "interband_onset_eV": null, "reflectance_percent": {"450 nm": 54, "550 nm": 61, "633 nm": 62, "650 nm": 64}, "permittivity_at_633_nm": {"ε1": -8.6, "ε2": 14}, "interband_ε2": {"0.5 eV": 83, "0.75 eV": 65, "1 eV": 38, "1.25 eV": 30, "1.5 eV": 20, "2 eV": 14, "3 eV": 8.4, "5 eV": 5.1}, "plasmonic_quality_−ε1/ε2_at_633_nm": 0.6, "colour_CIELAB": {"L*": 82, "a*": -2, "b*": 6, "C*": 6}, "sunlight_absorbed_by_an_opaque_piece_percent": 32, "daylight_through_a_10_nm_film_percent": 30, "width_of_hyperbolic_range_eV": 0.0, "absorption_of_a_small_sphere_in_water_um2_per_um3": {"400 to 700 nm": 23, "700 to 1350 nm": 4.2}, "mean_interband_ε2_from_800_to_2500_nm": 45}, "structure": {"cell": {"a": 4.577, "b": 6.321, "c": 13.556}, "sites": [["Mg", "2a", 0, 0, 0], ["Mg", "4i", 0, 0, 0.3313], ["Mg", "4j", 0.5, 0, 0.1669], ["Zr", "2d", 0.5, 0, 0.5], ["Pd", "4h", 0, 0.2521, 0.5], ["Pd", "8l", 0, 0.2513, 0.1657]], "relaxed_in": "r²SCAN", "starting_structure": "a calculated one from the Alexandria database"}, "ground_state": {"method": "r²SCAN", "program": "dft", "energy_above_hull_meV_per_atom": 2, "magnetic_order": "none"}, "notes_on_the_results": {"notes": ["The free electrons' plasma energy is 4.77 eV (5.4 along a, 4.3 along b and 4.5 along c). The plasmon is given for light polarised along a, where the crystal conducts best. That polarisation's ε₁ first rises through zero at 8.35 eV, but with an ε₂ of 2.3 that is too damped to count as a plasmon. With such a loss a zero counts only if its width is under a fifth of its energy, and this one's width is 6.25 eV. The lowest zero that is sharp, or has little loss, is the plasmon at 12.27 eV.", "For light polarised along a, the ε₂ of the transitions between bands is already over 1 at 0.3 eV, the lowest energy that is looked at, so no onset is given. A clear window, in which it stays under 1 just above the plasmon, is looked for only where the plasmon lies under 5 eV.", "At 633 nm, by axis, ε is −4.6 + 8.9i along a, −12 + 18i along b and −9.3 + 17i along c. Depending on the polarisation, it reflects 54% along a, 68% along b and 64% along c, a contrast of 14 points.", "The absorption of a small sphere of it in water has no strong, clear peak between 0.5 and 5 eV, but rises to 93 μm² per μm³ by 5 eV. The sphere's plasmon needs ε₁ near −3.5 and a small ε₂."]}, "run_times": {"this_property": ["r²SCAN single point with independent-particle optics (12 atoms, 320 k-points, 160-point k-mesh for the optics, 181 bands, k·p interpolation between the k-points): 2.7 min on 4 vCPUs (AMD EPYC)."]}}